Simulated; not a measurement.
{"formula": "Ba2Cu2SeSF2", "space_group": "P4mm", "property": "orbital make-up of the electronic states", "method": {"name": "r²SCAN, with Löwdin's projections of the states", "program": "our DFT code", "known_error": "In our tests on 61 crystals, our DFT code and VASP agreed within 0.05 eV on a centre and 1 point on a share nine times in ten, but another choice of orbitals often changes a share by 10 to 60% of itself, and typically moves a centre by 0.1 eV, or by 0.3 for an early metal's d and 0.7 for a metal's p."}, "notes": ["Our DFT code projects the states on free atoms' orbitals, made orthogonal by Löwdin's method, and our own script averages over energy, so counts and shares are approximate.", "A shell's centre is the mean energy of the middle 80% of its filled states, over all its element's atoms, and its marks are the means around their 10% and 90% points. Its count includes its share of the bonds, so a formally empty shell has one too.", "What a shell has below the lowest energy that is counted, as in the 2s bands of N, O and F, is left out, so its count can be short.", "Energies are from the valence-band top, and states are counted down to −12 eV, or −17 for Ba 5p. A shell may have gaps between its marks, so its centre is a mean and needn't be a level. Weight in a distant band can pull a mark far out, and the centre too.", "The shares of the highest filled and the lowest empty state are means over any states that are degenerate with them. Those within 0.3 eV can differ, since a flatter band nearby can outweigh that state.", "The empty d shell of Ba is projected on for the shares, and not for the counts.", "The d shell of Ba is wide enough to take in part of the neighbours' states, so its weight in the filled states can be too high.", "These states are calculated without spin–orbit coupling, which would split Ba 5p and Se 4p.", "The remaining notes are on the crystal's structure and ground state.", "r²SCAN puts Cu's and Ag's filled d levels too high, so such a compound's gap is typically 0.6 to 1.1 eV too narrow, and can close."], "caution": "Some of these results are doubtful; see the notes after them.", "structure": {"cell": {"a": 4.154, "c": 9.145}, "sites": [["Ba", "1a", 0, 0, 0], ["Ba", "1b", 0.5, 0.5, 0.3496], ["Cu", "2c", 0.5, 0, 0.6883], ["Se", "1a", 0, 0, 0.5295], ["S", "1b", 0.5, 0.5, 0.8239], ["F", "2c", 0.5, 0, 0.1744]], "relaxed_in": "r²SCAN", "starting_structure": "a calculated one from the Open Quantum Materials Database"}, "values": {"filled_shells": {"Ba 5p": {"electrons_per_atom": 5.9, "centre_eV": -12.99, "lower_mark_eV": -13.7, "upper_mark_eV": -11.8}, "Cu 3d": {"electrons_per_atom": 9.8, "centre_eV": -1.9, "lower_mark_eV": -3.6, "upper_mark_eV": -0.7}, "Se 4p": {"electrons_per_atom": 5.1, "centre_eV": -3.27, "lower_mark_eV": -5.1, "upper_mark_eV": -0.6}, "S 3p": {"electrons_per_atom": 5.1, "centre_eV": -3.68, "lower_mark_eV": -5.3, "upper_mark_eV": -0.7}, "F 2p": {"electrons_per_atom": 5.7, "centre_eV": -5.61, "lower_mark_eV": -6.0, "upper_mark_eV": -5.1}}, "shares_within_0.3_eV_of_the_valence_band_top_percent": {"Cu 3d": 49, "Se 4p": 25, "S 3p": 20, "Ba 5d": 4, "the rest": 2}, "shares_within_0.3_eV_of_the_conduction_band_bottom_percent": {"Ba 5d": 52, "Cu 3d": 6, "S 3p": 1, "Se 4p": 1, "the rest": 41}, "shares_of_the_highest_filled_state_percent": {"Cu 3d": 47, "Se 4p": 28, "S 3p": 22, "Ba 5d": 2, "the rest": 1}, "shares_of_the_lowest_empty_state_percent": {"Ba 5d": 51, "Cu 3d": 7, "the rest": 42}}, "ground_state": {"method": "r²SCAN", "program": "our DFT code", "energy_above_hull_meV_per_atom": 3, "magnetic_order": "none"}, "notes_on_the_results": {"notes": ["The highest energy at which Ba 5p holds most of the states is −12.38 eV, and the next band begins 6.15 eV above that.", "The rest of the states lies in shells that aren't named, such as most elements' outer s, or in no orbital, as between the atoms. At the conduction-band bottom it is so large that the named shells are a poor description. Most metals' empty p shells aren't projected on, so their neighbours' counts and shares take in part of that weight."]}, "run_times": {"this_property": ["Our DFT code, r²SCAN single point with density of states, 2 runs (8 atoms, 108 k-points, 1,014-point k-mesh for the density of states): 13 to 20 s each on 16 vCPUs (AMD EPYC).", "Of these, the runs added for the analysis of the shells (methods run: r²SCAN) used 3.5 vCPU-minutes.", "Of these, the runs added for the analysis of the band edges (methods run: r²SCAN) used 5.3 vCPU-minutes.", "A calculation may also rest on runs that weren't added for it."]}}